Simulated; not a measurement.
{"formula": "K", "space_group": "Im-3m", "property": "the elastic constants, and the bulk, shear and Young's moduli", "method": {"name": "small strains, starting from the crystal as relaxed in PBE", "program": "our DFT code", "run_in": "PBE", "as_run": ["Our DFT code strained the relaxed crystal, in PBE."], "in_general": "The cell is strained slightly along each independent direction, its atoms are relaxed, and the elastic constants are read from the stresses, in the ground state's own method and magnetic order. The moduli are Hill's means for a dense polycrystal at 0 K. They say how a perfect crystal gives at first, and nothing of when it yields or breaks. Our DFT code, VASP or ABINIT gives the forces and stresses, and our own scripts fit the constants to them. Outside our DFT code they also relax the atoms, and they correct VASP's stress for its cutoff."}, "notes": ["Our DFT code strained the relaxed crystal, in PBE."], "caution": "Some of these results are doubtful; see the notes after them.", "structure": {"cell": {"a": 5.282}, "sites": [["K", "2a", 0, 0, 0]], "relaxed_in": "PBE", "starting_structure": "a measured one from the Crystallography Open Database"}, "values": {"bulk_modulus_in_GPa": 4, "shear_modulus_in_GPa": 1, "Young's_modulus_in_GPa": 3}, "notes_on_the_results": {"notes": ["Elastic constants in GPa (atoms relaxed under strains of about 2%): C₁₁ = 4.1, C₁₂ = 3.4, C₄₄ = 2.7.", "A polycrystal, by Hill's mean: bulk modulus 3.6 GPa, shear modulus 1.2 GPa, Young's modulus 3.3 GPa, Poisson's ratio 0.35. The crystal is so anisotropic that the mean is only a rough guide, since Reuss's and Voigt's bounds put the shear modulus between 0.7 and 1.8 GPa."]}, "run_times": {"this_calculation": ["Our DFT code, PBE relaxation in a fixed cell for the elastic constants, 2 runs (1 atom, 18×18×18 k-mesh, 1 step): 5 s each on 4 vCPUs (AMD EPYC)."]}}